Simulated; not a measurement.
{"material": "amorphous Zr₀.₈Hf₀.₂O₂ on GaN", "family": "amorphous insulators on GaN and silicon carbide", "design": {"channel": "GaN", "host": "Zr", "guest": "Hf", "share": 0.2, "nitrogen": 0}, "what": "one cell of amorphous Zr₀.₈Hf₀.₂O₂", "formula": "Hf7Zr28O70", "method": "Quenched from the melt with the learned potential PET-MAD, which also gave the vibrations, and relaxed with its cell in r²SCAN (our DFT code). The gap with vibrations is from one snapshot, so its difference from the gap at rest is noisy. A gap is at Γ. It passes over one filled level for every 20 anions, and up to as many empty ones that are spread over fewer than ten atoms. The optical permittivity is from r²SCAN in VASP.", "check_against_measurements": {"summary": "Barriers for holes were compared with 18 photoemission values from three groups, mostly of simple oxides on GaN. A change of insulator within one group's values was 0.63 eV off, against 1.03 eV for predicting no change, but among the metal oxides alone it was hardly better than predicting no change. Barriers for electrons failed the same check (1.6 eV off, no better than no change), and oxynitrides, the interface's own dipole and the other properties are unchecked.", "properties": {"barrier for holes": {"bar": "missed, with an error in a change of 0.63 eV, where 0.5 was allowed and predicting no change gives 1.03", "least_change_taken_as_resolved": "0.65 eV"}}, "failed": {"barrier for electrons": "an error in a change of 1.63 eV, against a bar of 0.50 and 1.60 for predicting no change"}}, "caveats": ["The hybrid's gaps of these glasses can miss those of real films by about 2 eV either way. Silica's is 9.9 eV against a measured 8.9 (Afanas'ev and Stesmans, 2000), and MgO's barriers on GaN are 2.3 eV for holes and 0.1 for electrons, against a measured 1.2 and 2.8 (Supardan and colleagues, 2019)."], "caution": "Some of these results are doubtful; see the notes after them.", "quench_ps": 14.7, "partly_crystallised": false, "density_g_cm3": 6.207, "optical_permittivity_zz": 4.669, "gap_ev": {"r2scan": 4.256, "hse06": 5.341, "dielectric_dependent_pbe0": 5.767, "dielectric_dependent_pbe0_with_vibrations": 5.426}, "cations": {"Hf": {"anions_around": 6.429, "median_bond_angstrom": 2.103}, "Zr": {"anions_around": 6.679, "median_bond_angstrom": 2.144}}, "largest_force_left_ev_angstrom": 0.092, "structure_from_learned_potential": {"lattice_angstrom": [[10.957, 0.0, 0.0], [0.0, 10.957, 0.0], [0.0, 0.0, 10.957]], "sites_fractional": [["Hf", 0.0629, 0.6159, 0.1489], ["O", 0.2421, 0.8609, 0.8039], ["O", 0.9143, 0.7043, 0.2191], ["Zr", 0.4911, 0.4691, 0.3006], ["O", 0.6759, 0.6139, 0.1244], ["O", 0.1907, 0.5408, 0.0139], ["O", 0.4021, 0.1278, 0.5639], ["O", 0.7847, 0.256, 0.1124], ["O", 0.7974, 0.8055, 0.4085], ["O", 0.2129, 0.3163, 0.0404], ["O", 0.0083, 0.2341, 0.0013], ["O", 0.949, 0.9762, 0.586], ["O", 0.4188, 0.5838, 0.173], ["O", 0.5778, 0.3889, 0.1453], ["Zr", 0.797, 0.2499, 0.6473], ["Hf", 0.417, 0.9321, 0.5606], ["Zr", 0.7457, 0.6558, 0.2965], ["O", 0.3951, 0.7461, 0.5627], ["Hf", 0.3892, 0.5715, 0.6169], ["Zr", 0.5893, 0.2036, 0.0832], ["O", 0.2561, 0.364, 0.6088], ["Zr", 0.8464, 0.2032, 0.9295], ["Zr", 0.2047, 0.4406, 0.4232], ["O", 0.8298, 0.0439, 0.0166], ["O", 0.4132, 0.2416, 0.0965], ["O", 0.4986, 0.4001, 0.6175], ["O", 0.8509, 0.5678, 0.4593], ["Zr", 0.3495, 0.2371, 0.7356], ["O", 0.0355, 0.7532, 0.477], ["O", 0.0546, 0.7606, 0.7276], ["O", 0.3717, 0.5213, 0.434], ["O", 0.3807, 0.0643, 0.2703], ["Zr", 0.6155, 0.0374, 0.7902], ["Zr", 0.1744, 0.1377, 0.9748], ["O", 0.9327, 0.2995, 0.7828], ["Zr", 0.0752, 0.4069, 0.9354], ["O", 0.3036, 0.4098, 0.2471], ["O", 0.4924, 0.5416, 0.9567], ["O", 0.231, 0.9606, 0.0249], ["Zr", 0.8485, 0.1007, 0.2035], ["Hf", 0.9077, 0.3974, 0.3818], ["O", 0.3399, 0.7371, 0.9699], ["Hf", 0.9578, 0.8958, 0.9858], ["Zr", 0.2937, 0.2241, 0.2444], ["Zr", 0.5419, 0.2396, 0.5227], ["Zr", 0.5125, 0.7071, 0.0698], ["O", 0.7848, 0.1138, 0.7777], ["Zr", 0.707, 0.7198, 0.8131], ["O", 0.3141, 0.0972, 0.8521], ["O", 0.8185, 0.6442, 0.6722], ["Zr", 0.7678, 0.9439, 0.5318], ["Zr", 0.1005, 0.9464, 0.7001], ["Zr", 0.0426, 0.1136, 0.4462], ["Zr", 0.7015, 0.528, 0.5682], ["O", 0.5722, 0.6035, 0.6965], ["O", 0.7269, 0.4057, 0.7072], ["O", 0.8291, 0.8048, 0.9102], ["O", 0.6766, 0.3125, 0.9336], ["O", 0.3084, 0.5807, 0.7722], ["O", 0.574, 0.9398, 0.4593], ["O", 0.8044, 0.4718, 0.251], ["O", 0.1989, 0.6054, 0.5418], ["O", 0.879, 0.017, 0.3726], ["O", 0.0649, 0.4912, 0.2978], ["O", 0.1697, 0.1129, 0.1702], ["O", 0.5666, 0.8048, 0.9127], ["O", 0.2287, 0.9143, 0.5659], ["O", 0.4298, 0.8827, 0.1206], ["Zr", 0.3826, 0.9114, 0.917], ["O", 0.5506, 0.2019, 0.7291], ["O", 0.6546, 0.0784, 0.2179], ["O", 0.9446, 0.2273, 0.3044], ["O", 0.9416, 0.2494, 0.5384], ["O", 0.476, 0.2885, 0.3617], ["O", 0.0435, 0.0157, 0.8711], ["O", 0.6949, 0.1197, 0.5505], ["O", 0.0668, 0.5091, 0.773], ["O", 0.464, 0.9452, 0.7343], ["O", 0.731, 0.3524, 0.4833], ["O", 0.0642, 0.7446, 0.0069], ["O", 0.4111, 0.3504, 0.8678], ["O", 0.7172, 0.5521, 0.8996], ["O", 0.9648, 0.9447, 0.1655], ["Zr", 0.7504, 0.4586, 0.0665], ["Zr", 0.9972, 0.6234, 0.6117], ["O", 0.0345, 0.4467, 0.5289], ["O", 0.6125, 0.7858, 0.2348], ["O", 0.61, 0.5734, 0.4048], ["O", 0.9469, 0.4921, 0.0447], ["Zr", 0.225, 0.7659, 0.4503], ["O", 0.1729, 0.2765, 0.8202], ["Zr", 0.5302, 0.9392, 0.2769], ["Zr", 0.1941, 0.6879, 0.8618], ["Zr", 0.3646, 0.4349, 0.046], ["Hf", 0.9692, 0.8467, 0.3297], ["O", 0.1258, 0.1339, 0.6238], ["O", 0.5539, 0.0643, 0.9578], ["O", 0.7023, 0.8852, 0.6918], ["O", 0.1537, 0.7546, 0.2569], ["Hf", 0.0816, 0.3164, 0.6626], ["O", 0.3606, 0.8595, 0.3578], ["O", 0.1208, 0.9638, 0.3604], ["Zr", 0.5735, 0.4381, 0.8195], ["Zr", 0.2489, 0.9371, 0.2081], ["O", 0.175, 0.2518, 0.3964]]}, "structure_after_r2scan": {"lattice_angstrom": [[10.832, 0.052, 0.072], [0.052, 11.153, 0.146], [0.072, 0.146, 10.905]], "sites_fractional": [["Hf", 0.0597, 0.6122, 0.148], ["O", 0.2843, 0.8853, 0.79], ["O", 0.9072, 0.7075, 0.2092], ["Zr", 0.5016, 0.4562, 0.3152], ["O", 0.6798, 0.6059, 0.1186], ["O", 0.197, 0.5517, 0.0169], ["O", 0.3776, 0.1053, 0.6131], ["O", 0.7758, 0.2432, 0.1024], ["O", 0.7795, 0.8056, 0.3982], ["O", 0.2237, 0.3235, 0.0273], ["O", 0.0067, 0.2477, 0.9883], ["O", 0.9353, 0.9725, 0.5836], ["O", 0.4263, 0.5722, 0.1841], ["O", 0.5736, 0.3875, 0.137], ["Zr", 0.7592, 0.2518, 0.6324], ["Hf", 0.3992, 0.9227, 0.6333], ["Zr", 0.7416, 0.6558, 0.2859], ["O", 0.3949, 0.76, 0.5536], ["Hf", 0.3919, 0.5885, 0.6232], ["Zr", 0.5795, 0.2114, 0.0557], ["O", 0.2505, 0.3405, 0.5931], ["Zr", 0.8485, 0.1985, 0.9114], ["Zr", 0.2113, 0.4378, 0.4281], ["O", 0.8186, 0.0335, 0.002], ["O", 0.4135, 0.2297, 0.1256], ["O", 0.4327, 0.4288, 0.7097], ["O", 0.8559, 0.5748, 0.434], ["Zr", 0.3658, 0.2552, 0.73], ["O", 0.0345, 0.7573, 0.48], ["O", 0.0741, 0.7676, 0.7381], ["O", 0.3891, 0.5002, 0.4586], ["O", 0.3921, 0.0734, 0.3572], ["Zr", 0.6883, 0.9607, 0.8552], ["Zr", 0.1693, 0.147, 0.9734], ["O", 0.9106, 0.287, 0.7592], ["Zr", 0.0898, 0.418, 0.9322], ["O", 0.3135, 0.3972, 0.2619], ["O", 0.4767, 0.546, 0.9533], ["O", 0.179, 0.9486, 0.008], ["Zr", 0.8293, 0.0928, 0.2009], ["Hf", 0.9113, 0.3941, 0.3806], ["O", 0.3543, 0.7748, 0.9989], ["Hf", 0.9732, 0.904, 0.9827], ["Zr", 0.3056, 0.2086, 0.2744], ["Zr", 0.5224, 0.1484, 0.4924], ["Zr", 0.5157, 0.6909, 0.0675], ["O", 0.7572, 0.1095, 0.7702], ["Zr", 0.727, 0.7005, 0.8023], ["O", 0.326, 0.1141, 0.8766], ["O", 0.8431, 0.636, 0.6674], ["Zr", 0.7537, 0.9389, 0.5237], ["Zr", 0.0818, 0.9574, 0.6884], ["Zr", 0.024, 0.1149, 0.4363], ["Zr", 0.7192, 0.5383, 0.5555], ["O", 0.5826, 0.6165, 0.6892], ["O", 0.7127, 0.4162, 0.6949], ["O", 0.8368, 0.831, 0.8843], ["O", 0.6962, 0.3171, 0.9201], ["O", 0.2885, 0.6211, 0.7675], ["O", 0.5506, 0.9517, 0.4827], ["O", 0.8034, 0.4639, 0.2457], ["O", 0.2078, 0.6091, 0.5296], ["O", 0.8762, 0.0055, 0.3665], ["O", 0.072, 0.4924, 0.2923], ["O", 0.191, 0.1127, 0.1656], ["O", 0.6021, 0.7922, 0.925], ["O", 0.2211, 0.9161, 0.5653], ["O", 0.4031, 0.9681, 0.1272], ["Zr", 0.4008, 0.9532, 0.9317], ["O", 0.5562, 0.2391, 0.6495], ["O", 0.6437, 0.0677, 0.2237], ["O", 0.9275, 0.2196, 0.2965], ["O", 0.9294, 0.248, 0.5287], ["O", 0.4857, 0.2836, 0.376], ["O", 0.0294, 0.0353, 0.8563], ["O", 0.7097, 0.1183, 0.5102], ["O", 0.0635, 0.4912, 0.7614], ["O", 0.5103, 0.9535, 0.7735], ["O", 0.7434, 0.3731, 0.4743], ["O", 0.0558, 0.741, 0.9982], ["O", 0.4627, 0.3128, 0.9118], ["O", 0.725, 0.5487, 0.9011], ["O", 0.9654, 0.9484, 0.1601], ["Zr", 0.7599, 0.4479, 0.0687], ["Zr", 0.0284, 0.6241, 0.627], ["O", 0.0356, 0.4463, 0.5268], ["O", 0.5909, 0.7859, 0.2197], ["O", 0.6097, 0.5788, 0.4038], ["O", 0.9523, 0.4924, 0.041], ["Zr", 0.2256, 0.7823, 0.4459], ["O", 0.1744, 0.2767, 0.8115], ["Zr", 0.5095, 0.9358, 0.2819], ["Zr", 0.2144, 0.7275, 0.8831], ["Zr", 0.376, 0.4232, 0.0635], ["Hf", 0.9634, 0.839, 0.3275], ["O", 0.1092, 0.1276, 0.6132], ["O", 0.5679, 0.0548, 0.9667], ["O", 0.711, 0.863, 0.686], ["O", 0.1361, 0.7561, 0.2476], ["Hf", 0.0697, 0.3056, 0.6544], ["O", 0.3457, 0.8396, 0.3146], ["O", 0.1175, 0.958, 0.3558], ["Zr", 0.5771, 0.4429, 0.8265], ["Zr", 0.222, 0.9278, 0.1912], ["O", 0.156, 0.2523, 0.3896]]}, "notes_on_the_results": {"known_limit": "Against 12 measured cases on GaN and SiC, ten of this method's conduction edges were within about 0.8 eV, as often high as low. MgO's was about 3 eV too low, and that of an oxide of Al and Ti 1.5 eV too high. So a change in the barrier for electrons between insulators was no better than predicting none. "}, "run_times": ["r²SCAN and HSE06 on the channel's crystal in our DFT code (4 atoms): 11 s on 16 vCPUs (Intel Xeon).", "melt, quench and vibrations of the glass with PET-MAD, 6 runs (105 atoms): 776 to 2,480 s each on 4 vCPUs (AMD EPYC, Intel Xeon).", "r²SCAN relaxation of the glass in our DFT code, 6 runs (105 atoms): 126 to 591 s each on 16 vCPUs (AMD EPYC, Intel Xeon).", "levels of the glass in our DFT code, once with HSE06 and twice with dielectric-dependent PBE0, 6 runs (105 atoms): 230 to 538 s each on 16 vCPUs (AMD EPYC, Intel Xeon).", "melt and quench of the insulator on the channel with PET-MAD, 10 runs (282 atoms): 993 to 2,951 s each on 16 vCPUs (AMD EPYC).", "r²SCAN relaxation of the stack in our DFT code, 10 runs (372 atoms): 330 to 698 s each on 16 vCPUs (AMD EPYC, Intel Xeon)."]}